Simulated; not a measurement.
{"formula": "CaPdO3", "space_group": "Pnma", "property": "relaxed structure and formation energy", "method": {"name": "r²SCAN", "program": "dft", "known_error": "On oxides and halides in our tests, it missed measured formation enthalpies by 0.07 eV per atom and volumes by 1% on average. Its competing phases and elements may have used any of our builds. Put on one zero, their energies agreed within 0.13 meV per atom in nine of ten, but about one magnetic run in fifty ended in another state."}, "notes": ["A learned potential took the relaxation's first steps, and DFT finished it. No distortion of lower symmetry was looked for, except any that an order of spins or orbitals brings, so the crystal may be unstable against one.", "The hull is built from a list of measured and predicted phases of these elements, in the same method. Most of those were relaxed by a learned potential and then loosely by DFT, which in a few left the potential's cell as it was.", "In our tests the cohesive energies of 22 transition metals missed by 0.4 eV per atom on average, and a compound carries its elements' errors in proportion.", "A label such as O1 counts that element's sites, in the structure's order.", "The formation energy is relative to fcc Ca, fcc Pd (ferromagnetic in r²SCAN, unlike the real metal; the moments lower that metal by about 10 meV per Pd atom) and O₂ molecules."], "caution": "Some of these results are doubtful; see the notes after them.", "values": {"formation_energy_eV_per_atom": -1.651, "energy_above_hull_meV_per_atom": 41, "cohesive_energy_eV_per_atom": 4.59, "band_gap_eV": 0.56, "gap_is_direct": false, "least_direct_gap_eV": 0.66, "density_g_per_cm3": 5.65, "volume_Å3_per_atom": 11.43, "magnetic_order": "none", "dimensions_of_bonding": 3, "is_polar": false, "nearest_neighbours_Å": {"Pd–O": 2.01, "Ca–O": 2.27}, "neighbours": {"Ca": "8 O at 2.27 to 2.69 Å [1 more O at 3.20 Å]", "Pd": "6 O (2 at 2.01, 2 at 2.02 and 2 at 2.03 Å) [PdO₆ octahedron]", "O1": "2 Pd at 2.01 Å (144° apart) and 2 Ca at 2.27 and 2.31 Å", "O2": "2 Pd at 2.02 and 2.03 Å (145° apart) and 3 Ca (1 at 2.30, 1 at 2.52 and 1 at 2.69 Å)"}, "shortest_distances_of_other_pairs_Å": {"Ca–Pd": 3.08, "Ca–Ca": 3.72, "Pd–Pd": 3.82}, "lowest_mixture_of_other_formulas": [{"formula": "Ca2Pd3O8", "space_group": "R-3m", "share_of_atoms": 0.65, "formation_energy_eV_per_atom": -1.432, "structure_is_by_analogy": true}, {"formula": "Ca2PdO4", "space_group": "Pbam", "share_of_atoms": 0.35, "formation_energy_eV_per_atom": -2.14, "structure_is_from": "OQMD"}], "energy_above_that_mixture_meV_per_atom": 29}, "structure": {"cell": {"a": 5.606, "b": 7.647, "c": 5.333}, "sites": [["Ca", "4c", 0.0685, 0.25, 0.4796], ["Pd", "4a", 0, 0, 0], ["O", "4c", 0.4616, 0.25, 0.6095], ["O", "8d", 0.1975, 0.5547, 0.6907]], "relaxed_in": "r²SCAN", "before_relaxation": {"source": "a calculated one from the Open Quantum Materials Database", "space_group": "Pnma", "cell": {"a": 5.653, "b": 7.677, "c": 5.347}, "sites": [["Ca", "4c", 0.0717, 0.25, 0.4782], ["Pd", "4a", 0, 0, 0], ["O", "4c", 0.4569, 0.25, 0.6161], ["O", "8d", 0.1958, 0.5575, 0.6878]]}}, "notes_on_the_results": {"notes": ["With a gap as narrow as this crystal's, r²SCAN can put the wrong valley lowest, as it does in Ge.", "Through its 8 O, Ca shares faces with 2 Pd, edges with 4 Ca and 4 Pd, and corners with 6 Ca and 2 Pd. Through its 6 O, Pd shares faces with 2 Ca, edges with 4 Ca, and corners with 2 Ca and 6 Pd (Pd–O–Pd 144 to 145°).", "The crystal lies 41 meV per atom above another structure of this formula, one built by analogy with a form of CaRhO₃, in space group P2_1/m. That structure has a formation energy of −1.692 eV per atom and 11.3 Å³ per atom, and is listed with 30 atoms in its primitive cell. On its own mesh of k-points, that structure's gap is 0.8 eV in r²SCAN (a full calculation, which looks between those k-points, may find it up to 1 eV narrower, or closed).", "No moments survive from a start with parallel spins.", "The band gap is indirect, from the zone-boundary point k = (0.5, 0, 0.5) to Γ. The least direct gap lies at Γ. Here k is in the reciprocal axes of the conventional cell.", "In our tests on compounds of Rh, Ir, Pd, Pt or Au with oxygen or a halogen, so narrow a gap in r²SCAN was typically 45 to 65% narrower than HSE06's, which may itself be too wide."]}, "run_times": {"relaxation_and_ground_state": ["The learned potential PET-MAD, first guess at the structure, which DFT may not use (20 atoms): 12 s on 4 vCPUs (AMD EPYC).", "r²SCAN single point, 3 runs (20 atoms): from 14 s (180 k-points) to 28 s (192 k-points) on 4 vCPUs, summing to 61 s.", "r²SCAN relaxation (20 atoms, 90 k-points, 5 steps): 6 s on 16 vCPUs (AMD EPYC).", "r²SCAN single point with band energies (20 atoms, 96 k-points, bands at 117 k-points): 13 s on 16 vCPUs (AMD EPYC).", "r²SCAN single point with band energies (20 atoms, 96 k-points, bands at 22 k-points): 23 s on 4 vCPUs (Intel Xeon).", "Together these used 11 vCPU-minutes."]}}